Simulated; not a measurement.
{"title": "A matched pair for the selective deposition of Mo: Mo(C₆H₆)₂, with no inhibitor, on Cu(111) and on SiO₂", "precursor": "Mo(C₆H₆)₂ [bis(benzene)molybdenum]", "co-reactant": "H₂ [hydrogen]", "series": ["Selective deposition: Mo(C₆H₆)₂ [bis(benzene)molybdenum], with no inhibitor, on two surfaces. The first is each member in turn, and the second is amorphous SiO₂ with 4.1 OH per nm²", "Selective deposition: each precursor, with no inhibitor, on two surfaces. The first is bare Cu(111), and the second is amorphous SiO₂ with 4.1 OH per nm²"], "method": "Plane-wave PAW DFT, on periodic slabs. Learned potentials quenched any glass and proposed the poses and paths, and r²SCAN+rVV10 refined the lowest, so it gives the structures, bond lengths and charges. The other functionals' energies are single points on those structures, with hybrids only where the slab has a gap. A lower pose or path may exist, and only a few sorts of first reaction were searched.", "known_errors": "Such calculations failed our test of whether they predict a measured selectivity. A kinetic rule, which we fixed beforehand, turned their energies into a call of growth on one surface, on the other, or with no selectivity. It was right for 22 of 50 published cases (44%), where always saying “no selectivity” is right for 25. Of the 25 selective cases it got 6 and had 3 backwards, and it called 9 of the other 25 selective. Where all the functionals agreed it was right for 19 of 38. On 24 further cases it got 11, as does that same guess. This tests the slabs, the energies and that rule together, and says nothing of any one energy's accuracy. The simpler comparisons of rates that are given here weren't tested themselves, and neither they nor the methods' agreement should be read as a forecast of whether or where a film grows. Each surface is one small, ideal patch, which is taken to stay as it is. A rate is that of the most reactive site that was found, however scarce, so a face with few such sites can seem as reactive as one with many. Steps, grain boundaries, dirt, later reactions, the precursor's decomposition in the gas and the growth of nuclei are left out, so a ratio of first steps' rates isn't a film's selectivity. This method's transition states missed our check against measurements: r²SCAN+rVV10 put 18 of 19, mostly of small molecules on silicon and metals, lower against the gas than experiments do, and was off by 0.38 eV on average (76% of their mean size, or 3.7 decades in a rate at 250 °C), and rev-vdW-DF2 by 0.30 eV (59%). A second check judged r²SCAN+rVV10's mean errors by pass marks that we fixed beforehand. Its measurements are mostly of small molecules, and its desorptions mostly of weakly bound ones, near 200 K. The 55 free-energy barriers to desorption from metals were 22% off, mostly too high, which passes, but is no better than guessing one value for all (rev-vdW-DF2 was 30% off, mostly too low, and misses). Without Au and Ag r²SCAN+rVV10's error is 32%, which would miss. The 31 on bare oxides and graphite were 18% off, which passes (rev-vdW-DF2 was 29% off, and misses). The 20 prefactors of desorption were 1.5 decades off, mostly too high, which only just passes, but is no better than guessing one value for all. The 16 free-energy barriers to a first reaction on metals were 26% off, mostly too low, which misses (rev-vdW-DF2 was 26% off, mostly too low, and misses). The 14 free-energy barriers to a layer's decomposition on metals were 51% off, mostly too high, which misses, and is no better than guessing one value for all (rev-vdW-DF2 was 50% off, and misses). The worst was four times too high, in a perfect layer that left its fragments no free site, and 3 more layers gave no value. The 10 chances that a precursor reacts at a collision were 4.2 decades off, too high in 8, which misses, and is no better than guessing one value for all (rev-vdW-DF2 was 4.0 decades off, too high in 8, and misses). About half of those references are our estimates from the dose that saturates a face, whereas the calculation is for its best site. The 12 chances that H₂ or CH₄ reacts at a collision with a metal were 1.6 decades off, too high in 12, which passes (rev-vdW-DF2 was 1.0 decades off, too high in 10, and passes). The 43 full layers' densities were 27% off, which misses. On metals the outcome was right for 42 of 43 molecules that react on heating, and 18 of 27 that leave whole, which misses. Another 5 of its slowest cases hadn't ended. No rate was checked for a precursor of Mo, Ru or Hf, on a native oxide, or for any precursor on a layer. The SiO₂ slab isn't in its lowest form. The values here count from the slab as it was prepared, unless they say otherwise.", "definitions": "Energies are electronic ones, in eV, with no zero-point term. A binding energy, a top and a reaction energy count from the surface and the molecule apart, and are negative where they lie lower. A reaction's top is its highest saddle, or what stands in for one, and its products may lie higher still. Its barrier is that top above the whole molecule's bound state, as it's given. No barrier was searched between that state and the gas or a path's start, so the desorption barrier is taken as the binding's size. A reaction's values are those of the site where its path was followed, and its product may lie lower at another. A table of the fastest reaction's rates takes each method's own fastest at each temperature. A star marks what is bound to the surface, and ·H a molecule or ligand that has taken up a hydrogen.", "rates": {"about": "Rates are by transition-state theory, from each named method's energies on r²SCAN+rVV10's structures, with a value for each temperature. The spread is the range of the methods' logarithms. rev-vdW-DF2 and optB88-vdW are close kin, so their agreement shows little. Gases are ideal, with their translation, rigid rotation, symmetry number and spin. Calculated vibrations are r²SCAN+rVV10's harmonic ones, of the whole molecule and of the surface's light atoms that it engages. A small imaginary one counts as real, and any under 50 cm⁻¹ is raised to that. Estimated vibrations come from a rule of ours, which turns a gas's rigid motions into soft vibrations and is fitted to calculated ones, so their prefactors are only typical ones. On 919 calculated states, most of them outside that fit, it misses the free energy's thermal part by 12% on average (about 13-fold in a rate at 280 °C), and by far more with bulky ligands, so it's shifted to match a like calculated state where there is one. Where H₂ meets a precursor's fragment, the estimate for a top or an added product is instead the median of the like calculated ones, which misses those by 7% on average. Every site is taken to cover 0.2 nm², to match the calculated one, to ignore its neighbours and to trap each molecule that strikes it while it's empty. Desorption follows from that by detailed balance. “At once” marks a constant over kT/h, about 10¹³ s⁻¹, where this theory fails and no spread is given. A reaction's rate is how fast an unreacted site is converted for good, if that were its only reaction. A product can fall back until its by-product leaves, or until a further step uses it up, which is assumed to take a second. Only the time that a site spends unreacted is counted, so a rate can exceed that step's. An H atom that splits off an arriving molecule on a metal is assumed not to return. The rate includes the wait for a molecule, so it can't exceed the collisions, and methods that all reach that limit may still differ on the barrier. Tunnelling, other conformers and a weakly bound molecule's free gliding are left out, so the spread isn't the whole error. These are single steps on an ideal face, and not rates of growth.", "celsius": [150, 250, 350], "pressures_Pa": {"precursor": 10, "co-reactant": 100}}, "surfaces": {"Cu(111)": {"is": "bare Cu(111)", "work_function_eV": {"r²SCAN+rVV10": 4.93}}, "SiO₂": {"is": "amorphous SiO₂ with 4.1 OH per nm²", "note": "This is one patch of 1.5 nm² of one glass, whose sites differ from each other and from other patches'. It has strained small rings, and hollows about 5 Å deep.", "slab's_band_edges_from_the_vacuum_eV": {"r²SCAN+rVV10": {"highest_filled": -8.15, "lowest_empty": -1.93}, "HSE06-D3(BJ)": {"highest_filled": -9.09, "lowest_empty": -1.75}}}}, "precursor_on_the_clean_surfaces": {"Cu(111)": {"cell": "0.88 nm², 64 atoms before the gas, 4×4 k-points and 510 eV", "whole_molecule": {"held_by": "no bond or hydrogen bond, going by distances", "shortest_distances_Å": {"its H to the face's Cu": 2.61}, "bader_charge_of_the_bound_molecule_e": 0.31, "binding_energy_eV": {"r²SCAN+rVV10": -1.08, "rev-vdW-DF2": -0.92, "optB88-vdW": -1.07, "spread": "0.16 eV (15%)"}, "vibrations": "calculated", "desorption": {"log10_prefactor_per_second_at_250_C": 16.0, "log10_rate_constant_per_second": {"r²SCAN+rVV10": [6.6, 8.1], "rev-vdW-DF2": [6.3, 8.2, 9.4], "optB88-vdW": [4.4, 6.6, 8.1]}}}, "fastest_reaction_by_r²SCAN+rVV10_at_250_C": {"equation": "Mo(C₆H₆)₂ → C₁₂H₁₁Mo* + H*, by C–H scission", "doubts": ["Some of these results are doubtful; see the notes after them."], "sort": "scission of one of its C–H bonds", "lengths_at_its_top_Å": {"C–H, parting": 1.55}, "bader_charge_of_the_gas's_atoms_at_its_end_e": -0.29, "reaction_energy_eV": {"r²SCAN+rVV10": -1.44, "rev-vdW-DF2": -0.82, "optB88-vdW": -0.93, "spread": "0.62 eV (43%)"}, "vibrations": "calculated", "log10_prefactor_per_second_at_250_C": 13.1, "notes_on_the_results": {"doubts": ["By r²SCAN+rVV10 at 250 °C its H could return within a second, so its rate holds only if that H is carried off.", "Its reaction energy is that of a lower form of the product, to which no way was calculated."]}}, "other_reactions": [{"equation": "Mo(C₆H₆)₂ → Mo(C₆H₆)* + C₆H₆*", "doubts": ["Some of these results are doubtful; see the notes after them."], "r²SCAN+rVV10": {"reaction_energy_eV": -1.03}, "notes_on_the_results": {"doubts": ["Another proposed path, which might be lower, came to nothing in DFT.", "On its path the molecule comes near its periodic image, so the values include that contact."]}}]}, "SiO₂": {"cell": "1.45 nm², 101 atoms before the gas, 1×1 k-points and 540 eV", "whole_molecule": {"held_by": "no bond or hydrogen bond, going by distances", "shortest_distances_Å": {"its Mo to the face's H": 2.81}, "bader_charge_of_the_bound_molecule_e": 0.11, "binding_energy_eV": {"r²SCAN+rVV10": -1.07, "rev-vdW-DF2": -0.94, "optB88-vdW": -1.21, "HSE06-D3(BJ)": -1.13, "ωB97M-V": -1.14, "spread": "0.27 eV (25%)"}, "vibrations": "calculated", "desorption": {"log10_prefactor_per_second_at_250_C": 16.7, "log10_rate_constant_per_second": {"r²SCAN+rVV10": [5.6, 7.7, 9.2], "rev-vdW-DF2": [9.0], "optB88-vdW": [4.0, 6.5, 8.1], "HSE06-D3(BJ)": [4.9, 8.7], "ωB97M-V": [4.8, 7.1, 8.6]}}}, "fastest_reaction_by_r²SCAN+rVV10_at_250_C": {"equation": "O–H* + Mo(C₆H₆)₂ → O–Mo(C₆H₆)(C₆H₆·H)*", "doubts": ["Some of these results are doubtful; see the notes after them."], "sort": "addition of the face's O–H to its C₆H₆ ligand and its Mo", "lengths_at_its_top_Å": {"O–H, parting": 3.29, "H–C, forming": 2.34, "Mo–O, forming": 2.79}, "bader_charge_of_the_gas's_atoms_at_its_end_e": 0.84, "reaction_energy_eV": {"r²SCAN+rVV10": -1.01, "rev-vdW-DF2": -0.96, "optB88-vdW": -1.34, "HSE06-D3(BJ)": -0.91, "ωB97M-V": -0.94, "spread": "0.43 eV (43%)"}, "vibrations": "calculated", "log10_prefactor_per_second_at_250_C": 12.3, "notes_on_the_results": {"doubts": ["By r²SCAN+rVV10 at 250 °C its product mostly falls back, so its rate rests on the assumed further step, and would be higher if that is quicker.", "Another proposed path, which might be lower, came to nothing in DFT.", "Its reaction energy is that of a lower form of the product, to which no way was calculated."]}}, "other_reactions": [{"equation": "Mo(C₆H₆)₂ → Mo(C₆H₆)* + C₆H₆", "no_result": "DFT followed it, but its top, its product or its rate was unsound, so its values are left out. As calculated it wasn't clearly faster than those that are given, though it might be."}]}}, "co_reactant_on_the_clean_surface": {"Cu(111)": {"cell": "0.88 nm², 64 atoms before the gas, 4×4 k-points and 510 eV", "whole_molecule": {"held_by": "no bond or hydrogen bond, going by distances", "shortest_distances_Å": {"its H to the face's Cu": 2.99}, "bader_charge_of_the_bound_molecule_e": -0.01, "binding_energy_eV": {"r²SCAN+rVV10": -0.04, "rev-vdW-DF2": -0.04, "optB88-vdW": -0.06, "spread": "0.02 eV"}, "vibrations": "calculated", "desorption": {"log10_prefactor_per_second_at_250_C": 11.4, "log10_rate_constant_per_second": {"r²SCAN+rVV10": [11.9, 11.8, 11.7], "rev-vdW-DF2": [12.0, 11.9, 11.8], "optB88-vdW": [11.8, 11.7, 11.6], "spread": [0.2, 0.2, 0.2]}}}, "fastest_reaction_by_r²SCAN+rVV10_at_250_C": {"equation": "H₂ → H* + H*", "doubts": ["Some of these results are doubtful; see the notes after them."], "sort": "scission of its H–H bond", "lengths_at_its_top_Å": {"H–H, parting": 0.91}, "bader_charge_of_the_gas's_atoms_at_its_end_e": -0.6, "barrier_eV": {"r²SCAN+rVV10": 0.37, "rev-vdW-DF2": 0.57, "optB88-vdW": 0.68, "spread": "0.31 eV (84%)"}, "top_eV": {"r²SCAN+rVV10": 0.33, "rev-vdW-DF2": 0.53, "optB88-vdW": 0.62, "spread": "0.29 eV (88%)"}, "reaction_energy_eV": {"r²SCAN+rVV10": -0.73, "rev-vdW-DF2": -0.38, "optB88-vdW": -0.28, "spread": "0.45 eV (62%)"}, "vibrations": "calculated", "log10_prefactor_per_second_at_250_C": 9.6, "notes_on_the_results": {"doubts": ["By r²SCAN+rVV10 at 250 °C its H could return within a second, so its rate holds only if that H is carried off.", "Its reaction energy is that of a lower form of the product, to which no way was calculated."]}}, "log10_rate_of_the_fastest_reaction_per_site_per_second": {"r²SCAN+rVV10": [0.7, 1.4, 1.8], "rev-vdW-DF2": [-1.7, -0.6, 0.2], "optB88-vdW": [-2.8, -1.5, -0.6], "spread": [3.5, 2.9, 2.4]}}}, "co_reactant_on_what_the_precursor_leaves_at_250_C": {"SiO₂": {"the_fragment": "It's the product of O–H* + Mo(C₆H₆)₂ → O–Mo(C₆H₆)(C₆H₆·H)*. The fragment is taken as given. By r²SCAN+rVV10 at 250 °C and 10 Pa it forms at 10^-0.2 s⁻¹ for each site, and falls back at 10^5.0 s⁻¹. That first reaction has doubts of its own. ·H₂ marks a ligand that has taken up two hydrogens. An atom that is called the face's may be the fragment's.", "cell": "1.45 nm², 126 atoms before the gas, 1×1 k-points and 540 eV", "whole_molecule": {"held_by": "no bond or hydrogen bond, going by distances", "shortest_distances_Å": {"its H to the face's H": 2.26}, "bader_charge_of_the_bound_molecule_e": 0.0, "binding_energy_eV": {"r²SCAN+rVV10": -0.09, "rev-vdW-DF2": -0.09, "optB88-vdW": -0.11, "HSE06-D3(BJ)": -0.11, "ωB97M-V": -0.11, "spread": "0.02 eV"}, "vibrations": "calculated", "desorption": {"log10_rate_constant_per_second": {"r²SCAN+rVV10": ["at once", "at once", "at once"], "rev-vdW-DF2": ["at once", "at once", "at once"], "optB88-vdW": ["at once", "at once", 13.1], "HSE06-D3(BJ)": ["at once", "at once", 13.1], "ωB97M-V": ["at once", "at once", 13.1]}}}, "fastest_reaction_by_r²SCAN+rVV10_at_250_C": {"equation": "Mo(C₆H₆)(C₆H₆·H)* + H₂ → MoH(C₆H₆)(C₆H₆·H)* + H*, with that H on an atom that held the fragment, and then MoC₁₂H₁₄ leaves to the gas", "doubts": ["Some of these results are doubtful; see the notes after them."], "sort": "scission of its H–H bond across the fragment's bond to the face", "lengths_at_its_top_Å": {"H–H, parting": 0.75, "H–O, forming": 2.28, "Mo–H, forming": 2.45}, "barrier_eV": {"r²SCAN+rVV10": 0.69, "rev-vdW-DF2": 0.68, "optB88-vdW": 0.68, "HSE06-D3(BJ)": 0.66, "ωB97M-V": 0.68, "spread": "0.03 eV (4%)"}, "top_eV": {"r²SCAN+rVV10": 0.59, "rev-vdW-DF2": 0.6, "optB88-vdW": 0.57, "HSE06-D3(BJ)": 0.55, "ωB97M-V": 0.57, "spread": "0.05 eV (8%)"}, "reaction_energy_with_the_by_product_in_the_gas_eV": {"r²SCAN+rVV10": 1.17, "rev-vdW-DF2": 1.15, "optB88-vdW": 1.54, "HSE06-D3(BJ)": 1.14, "ωB97M-V": 1.25, "spread": "0.40 eV (34%)"}, "desorption_barrier_of_the_by_product_eV": {"r²SCAN+rVV10": 1.28, "rev-vdW-DF2": 1.19, "optB88-vdW": 1.52, "HSE06-D3(BJ)": 1.42, "ωB97M-V": 1.37, "spread": "0.33 eV (26%)"}, "vibrations": "calculated and estimated", "log10_prefactor_per_second_at_250_C": 11.7, "notes_on_the_results": {"doubts": ["Its by-product was taken away and the rest relaxed. A short scan of any bond that held it met nothing harder than the reaction itself, but no saddle was searched for, so the rate is an upper limit.", "A path with a saddle 0.29 eV lower was passed over, for its poorer product or its other stages."]}}, "log10_rate_of_the_fastest_reaction_per_site_per_second": {"r²SCAN+rVV10": [-4.4, -2.1, -0.9], "rev-vdW-DF2": [-4.2, -2.1, -1.0], "optB88-vdW": [-8.2, -5.2, -2.9], "HSE06-D3(BJ)": [-1.8, -0.6], "ωB97M-V": [-5.3, -2.5, -0.9]}, "other_reactions": [{"equation": "Mo(C₆H₆)(C₆H₆·H)* + H₂ → Mo(C₆H₆·H)(H₂)* + C₆H₆, with further changes of bonds, with the co-reactant's H–H bond parted", "doubts": ["Some of these results are doubtful; see the notes after them."], "r²SCAN+rVV10": {"top_eV": 1.06, "reaction_energy_with_the_by_product_in_the_gas_eV": 1.17}, "notes_on_the_results": {"doubts": ["Its top is a constrained structure, and no saddle.", "Bonds other than its own changed too, and the energies include that."]}}, {"equation": "Mo(C₆H₆)(C₆H₆·H)* + H₂ → MoH(C₆H₆)* + C₆H₆·H₂", "doubts": ["Some of these results are doubtful; see the notes after them."], "r²SCAN+rVV10": {"top_eV": 0.84, "reaction_energy_with_the_by_product_in_the_gas_eV": 1.67}, "notes_on_the_results": {"doubts": ["One of its bonds parts where no saddle was located, so its saddle is that of another stage."]}}]}}, "comparison": {"about": "These are calculated steps on ideal slabs, and no forecast of whether or where a film grows, even where the methods agree. A rule that we built on such steps called 22 of 50 published cases of selective deposition rightly (44%), where always saying “no selectivity” gets 25. What follows comes from the same states as the rates above. The precursor's uptake is how often an empty site gains it for at least a second. Where the bound molecule stays that long, every collision is assumed to count, less any that a calculated saddle before that state turns back. Otherwise it's the collisions times the chance of its likeliest reaction that leaves its central atom there. It has a range where a product can fall back or carry that atom off, or where the whole molecule, if it ignored its neighbours, would fill most sites but leaves within a second, as the further step that uses that state up takes a second or no time. Where r²SCAN+rVV10 has a by-product leave within that second, its calculated exit is the further step, and gives no range.", "log10_of_the_precursor's_uptake_on_Cu(111)_over_that_on_SiO₂": {"r²SCAN+rVV10": ["4.3 to 7.2", "4.1 to 9.1", "3.9 to 10.2"], "rev-vdW-DF2": ["0.3 to 3.7", "0.5 to 5.9", "0.7 to 7.4"], "optB88-vdW": ["-2.9 to 0.5", "-2.4 to 3.3", "-1.9 to 5.2"], "spread": [6.5, 5.8]}, "at_250_C": "By r²SCAN+rVV10, on Cu(111) the precursor is taken up by reacting (Mo(C₆H₆)₂ → C₁₂H₁₁Mo* + H*, by C–H scission), at about 10^4 s⁻¹. On Cu(111) part of that reaction's way has no calculated top, so the rate may be too high. On Cu(111) that holds only if the H that it loses doesn't return. On SiO₂ the precursor is taken up by reacting (O–H* + Mo(C₆H₆)₂ → O–Mo(C₆H₆)(C₆H₆·H)*), at about 10^-5 s⁻¹, or at about 10^0 s⁻¹ if that product, which can fall back, is used up at once. On SiO₂ that reaction may have an easier way than the one that is given, so the rate may be too low. Its calculated uptake is at least tenfold faster on Cu(111) by r²SCAN+rVV10, but left undecided between the two by rev-vdW-DF2 and optB88-vdW."}}